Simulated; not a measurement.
{"formula": "Na2Cu2TeO6", "space_group": "C2/m", "property": "magnetic ground state among collinear orders", "method": {"name": "r²SCAN+U (U = 3 eV on Cu)", "program": "dft", "known_error": "It can choose the wrong order, or give one to a crystal that really has none, and on three antiferromagnets of divalent Cu in our tests, r²SCAN with a U made the strongest coupling 1.3 to 1.9 times the measured one. Its competing phases and elements may have used one too. Put on one zero, their energies agreed within 0.13 meV per atom in nine of ten, but about one magnetic run in fifty ended in another state."}, "notes": ["The moments are spins alone, and a site's is that within a sphere whose radius is about 0.4 of its atom's shortest bond.", "A label such as O1 counts that element's sites, in the structure's order.", "The values with spin–orbit coupling rest on a further run, with no atom moved and the spins started along c. All the others leave it out.", "In our tests on ten oxides and oxychlorides of divalent Cu, the gap in r²SCAN with a U missed measured ones by 0.4 eV on average, and was from 1.0 too narrow to 0.4 too wide."], "caution": "Some of these results are doubtful; see the notes after them.", "structure": {"cell": {"a": 5.737, "b": 8.66, "c": 5.93, "beta": 114.17}, "sites": [["Na", "4g", 0, 0.1846, 0], ["Cu", "4h", 0, 0.3353, 0.5], ["Te", "2c", 0, 0, 0.5], ["O", "4i", 0.2428, 0, 0.3376], ["O", "8j", 0.1917, 0.1633, 0.7147]], "relaxed_in": "r²SCAN+U (U = 3 eV on Cu)", "starting_structure": "a measured one from the Crystallography Open Database"}, "values": {"magnetic_order": "antiferromagnetic", "kind_of_order_is_decided_in_this_method": true, "net_moment_μB_per_formula_unit": 0.0, "site_moments_μB": {"Cu": [0.68, -0.68], "O1": [0.12, -0.12], "O2": [0.08, -0.08]}, "with_spin_orbit": {"sizes_of_spin_moments_μB": {"Cu": 0.68}}, "without_it_on_the_same_k_points": {"sizes_of_spin_moments_μB": {"Cu": 0.68}}, "list_of_orders": [{"order": "the ground state's order (spins opposed in none of the Cu–Cu pairs at 2.85 Å, half at 3.23 Å and none at 5.93 Å)", "energy_meV_per_magnetic_atom": -10.9}, {"order": "spins opposed in none of the Cu–Cu pairs at 2.85 Å, half at 3.23 Å and all at 5.93 Å", "energy_meV_per_magnetic_atom": -10.8}, {"order": "spins opposed in all of the Cu–Cu pairs at 2.85 Å, all at 3.23 Å and all at 5.93 Å", "energy_meV_per_magnetic_atom": -6.6}, {"order": "spins opposed in all of the Cu–Cu pairs at 2.85 Å, all at 3.23 Å and none at 5.93 Å", "energy_meV_per_magnetic_atom": -6.5}, {"order": "parallel spins", "energy_meV_per_magnetic_atom": 0}]}, "ground_state": {"method": "r²SCAN+U", "program": "dft", "energy_above_hull_meV_per_atom": 0}, "notes_on_the_results": {"notes": ["By their coarse meshes of k-points, the list's energies can be several meV off.", "Spins are parallel out to 2.85 Å, and opposed in half of the Cu–Cu pairs at 3.23 Å. The spins form (110) layers 1.5 to 3.0 Å apart, two up and two down.", "This is the lowest state found from 13 collinear starts. The list's distances and energies, per Cu, are from rougher runs with fewer k-points, on the structure relaxed from parallel spins. With the full k-points, and relaxed only where that promised a gain, this state lies 10.9 meV per Cu below parallel spins. Relaxing this order promised next to no gain, so its structure is the one to which the parallel start relaxed. The list leaves out further states, from −5.2 up.", "The electrons with a U may settle in several states, and this is the lowest that a search found in this cell."]}}